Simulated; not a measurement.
{"film": "amorphous SiBCN with 8% H", "guest": "Rb", "charge": "+1", "method": "Plane-wave PAW DFT in our DFT code, at Γ, in fixed periodic cells with one added atom of the guest. Many starts were proposed by a learned potential, and r²SCAN found every structure here, with a cutoff of 330 eV, coarse grids and a held total spin. Energies are single points at those structures, with a free spin and the program's search for lower electronic states, in r²SCAN, r²SCAN+rVV10 and PBEsol at 570 eV, and in HSE06 and DD-PBE0 at 510 eV. (The cutoffs are smooth, and the program's warnings quote their upper ends, 10% higher.) Another method may prefer another site, spin or path than r²SCAN's. DD-PBE0 is PBE0 with 1/ε∞ of exact exchange, here 0.27. A full shell with a wide gap was tested for a magnetic state only in r²SCAN. There is no spin–orbit coupling, and no thermal or zero-point term. A cell's highest filled and lowest empty Kohn–Sham levels are given where they lie at the guest, shifted for its images, which can put them outside the gap.", "cells": "The film is modelled by 5 periodic cells, with no surface, which were chosen from 12 for a low energy and a wide gap. Each was built from chosen groups, with no dangling bond, by Wooten, Winer and Weaire's bond switching on our own rough springs, at a chosen 2.3 g/cm³, so its chemistry is assumed, and a deposited film has more defects. The learned potential PET-MAD-S 1.6 then relaxed each, with or without a brief anneal, and kept whichever of 20 or more local disturbances lowered it, and r²SCAN+rVV10 relaxed it to zero stress. This record uses 3 of them. Once relaxed, the first has a threefold Si, a twofold B and two threefold C, and the second a twofold N.", "check_against_measurements": "This film and charge haven't been checked. In the method's main check, which it missed, singly charged ions' barriers in SiO₂ and As₂Se₃ were about a quarter too low. Six looser comparisons were from 56% too low to 31% too high, and four disputed or doubtful measurements were missed by factors of 2 to 9.", "known_errors": "Cells' barriers scatter by a median 21% of their mean. A missed chain leaves a barrier too high, and a missed site too low. Searched twice as hard from another seed, 11 barriers under 2.8 eV moved by a mean of 7% (37% at worst). Higher ones are usually too high: 11 moved by a mean of 12% (39% at worst), mostly downwards. The RPA, at r²SCAN's structures, differed from 113 full shells' barriers by a mean of 4%, and VASP's r²SCAN from 14 barriers by 1%. In cells four times as large, 9 barriers at charge +1 moved by a mean of 1.4%, and 3 other saddles weren't found again. Real films have rarer and deeper traps, and other defects, than a few small cells do.", "film_alone": {"atoms_in_a_cell": {"Si": 28, "B": 24, "N": 54, "C": 8, "H": 10}, "density_g_per_cm3": 2.4, "r²SCAN_permittivity_at_Γ_as_a_median_of_three_cells": {"static": 6.78, "optical": 3.76}, "gap_at_Γ_eV": {"r²SCAN": 2.57, "r²SCAN+rVV10": 2.55, "PBEsol": 2.1, "HSE06": 3.32, "DD-PBE0": 4.23}, "flaws_summed_over_these_cells": {"Si with 3 bonds": 1, "Si with 5 bonds": 1, "B with 2 bonds": 1, "N with 4 bonds": 4, "C with 3 bonds": 2, "N with 2 bonds": 1, "B with 4 bonds": 2}}, "definitions": "A cell's barrier is the highest top on the lowest chain of hops found that takes the guest from its lowest site to a site at least 10 Å away, and counts from the lowest site. The search, in r²SCAN, pulled the guest from the low sites in many directions, ran elastic bands between some of them, converged the saddles that mattered, and relaxed to both sides of each. The other methods were run only at the first site and r²SCAN's one or two highest tops, so they can miss their own highest. It's that atom's own barrier, with no field and no other defect. The charge is the whole cell's, and the barrier has no correction for its images. The film's strain energy is that of its atoms as they stand, with the guest taken away, over the untouched film. Its lasting change compares the last site with the first, each emptied and relaxed. Two of the film's atoms count as bonded up to 0.33 Å over their covalent radii's sum, unless both are Si, Ge, B or P and they share two or more N, O or C neighbours. A bond is listed as broken or made only if their distance also changes by over 0.5 Å, and a metal's contacts with metals, Si or Ge aren't listed.", "this_charge's_mean_energy_over_the_stablest_at_mid-gap_eV": {"r²SCAN": 0.0, "HSE06": 0.0}, "mean_barrier_eV": {"r²SCAN": 1.99, "r²SCAN+rVV10": 2.01, "PBEsol": 1.89, "HSE06": 1.94, "DD-PBE0": 1.92}, "methods_spread_percent_of_r²SCAN's": 6, "methods_agree_on_the_cells'_order": true, "rates": {"about": "log₁₀ of the rate a second of such a move, from each method's mean barrier, with an assumed prefactor of 10¹³ a second, no field, and the film and the charge unchanged. An error of 0.2 eV is 1.5 powers of ten at 400 °C.", "100 °C": {"r²SCAN": -13.9, "r²SCAN+rVV10": -14.1, "PBEsol": -12.5, "HSE06": -13.2, "DD-PBE0": -12.9, "r²SCAN's_slowest_and_fastest_cells": [-14.9, -12.8]}, "400 °C": {"r²SCAN": -1.9, "r²SCAN+rVV10": -2.0, "PBEsol": -1.2, "HSE06": -1.5, "DD-PBE0": -1.4, "r²SCAN's_slowest_and_fastest_cells": [-2.5, -1.3]}}, "by_cell": {"cell 1": {"search": "116 pulls and 6 bands met 16 sites and 5 converged saddles, in 4,942 force calls, of which the last 3,670 gained little or nothing.", "barrier_eV": {"r²SCAN": 1.99, "r²SCAN+rVV10": 2.02, "PBEsol": 1.86, "HSE06": 1.91, "DD-PBE0": 1.88}, "r²SCAN": {"lowest_site": {"film's_bonds_changed": {"made": {"B–N": 1}}, "neighbours_Å": "N 3.11, N 3.14, N 3.21, B 3.30, N 3.35, N 3.40, B 3.46", "guest's_Bader_charge_e": 0.88, "cell's_moment_μB": 0, "film's_strain_energy_eV": 0.1, "atoms_within_3.6_Å_of_the_guest_xyz": "N 1.72 2.53 0.55; N 0.60 -0.93 2.94; N 1.80 -2.02 -1.72; H -0.32 -1.34 2.96; B 1.71 1.15 -2.58; B 1.65 -1.76 2.33; N 2.77 0.94 -1.64; N -2.68 0.18 -2.09; B -2.10 -1.11 -2.51; H 0.14 -3.01 1.78; N 1.13 -2.93 1.56"}, "highest_top": {"distance_from_the_lowest_site_Å": 4.2, "film's_bonds_changed_since_then": "none", "neighbours_Å": "N 2.59, N 2.64, H 2.64, N 2.77, N 3.30", "guest's_Bader_charge_e": 0.84, "cell's_moment_μB": 0, "film's_strain_energy_eV": 0.8, "atoms_within_3.6_Å_of_the_guest_xyz": "N 1.55 1.48 1.45; N -1.60 -1.62 -1.32; H 2.00 0.14 -1.71; N -2.64 -0.24 0.78; N 2.64 -0.07 -0.95; Si -2.38 -1.85 0.18; B -2.00 -0.58 -2.23; Si 2.76 1.30 0.20; N -1.30 -2.80 1.07; N -0.86 2.95 1.21; H -1.46 2.39 1.82; B -3.29 0.57 -0.20; Si 0.71 2.93 1.88; B -2.81 -0.12 2.23; C -3.13 0.35 -1.75"}, "hops": [{"top_eV": 1.99, "neighbours_at_the_top_Å": "N 2.59, N 2.64, H 2.64, N 2.77, N 3.30", "next_site_eV": 0.46, "neighbours_there_Å": "N 2.98, N 3.01, N 3.10, B 3.12, N 3.13, N 3.21", "guest_moves_Å": 6.4, "film's_largest_move_Å": 0.5, "lesser_sites_passed": 1}, {"top_eV": 0.74, "neighbours_at_the_top_Å": "H 2.58, C 2.91, N 2.94, B 3.01, N 3.03, N 3.04, N 3.06, Si 3.17", "next_site_eV": 0.0, "neighbours_there_Å": "N 3.11, N 3.14, N 3.21, B 3.30, N 3.35, N 3.40, B 3.46", "guest_moves_Å": 6.4, "film's_largest_move_Å": 0.5}], "film's_bonds_changed_at_the_end": "none", "lasting_change_in_the_film_eV": 0.0}}, "cell 2": {"search": "155 pulls and 6 bands met 30 sites and 9 converged saddles, in 6,351 force calls, of which the last 3,719 gained little or nothing.", "barrier_eV": {"r²SCAN": 1.91, "r²SCAN+rVV10": 1.92, "PBEsol": 1.81, "HSE06": 1.9, "DD-PBE0": 1.89}, "r²SCAN": {"lowest_site": {"film's_bonds_changed": {"broken": {"Si–N": 1, "B–C": 1, "B–N": 1}, "made": {"B–N": 3}}, "neighbours_Å": "N 3.07, N 3.09, N 3.15, N 3.24, N 3.26, N 3.47", "guest's_Bader_charge_e": 0.88, "cell's_moment_μB": 0, "film's_strain_energy_eV": -1.89, "atoms_within_3.6_Å_of_the_guest_xyz": "N -2.11 -1.02 -1.98; N -0.69 0.44 2.98; N -0.89 2.81 -1.13; N -2.88 1.08 -1.02; N 0.37 -0.17 -3.24; H 1.02 -3.03 -0.93; N -0.14 3.03 1.69; Si 0.26 -1.01 3.38; H -1.69 0.36 3.11; N 0.02 -2.52 2.55; B 0.04 1.18 -3.40"}, "highest_top": {"distance_from_the_lowest_site_Å": 7.1, "film's_bonds_changed_since_then": "none", "neighbours_Å": "H 2.42, H 2.62, N 2.83, N 2.85, N 2.87", "guest's_Bader_charge_e": 0.84, "cell's_moment_μB": 0, "film's_strain_energy_eV": -1.09, "atoms_within_3.6_Å_of_the_guest_xyz": "H -0.60 1.69 1.63; H -0.10 -2.62 0.15; N -0.02 1.38 2.40; N -0.93 1.18 -2.39; N 0.85 -1.12 -2.48; N -1.23 -1.44 2.16; N 0.83 -2.95 -0.09; Si 0.83 0.59 -2.91; Si 1.68 -2.26 -1.38; Si -0.89 -0.02 3.12; H 3.10 -1.07 0.18; N 3.08 -1.46 -0.76"}, "hops": [{"top_eV": 0.56, "neighbours_at_the_top_Å": "H 2.77, H 2.96, N 3.03, N 3.09, N 3.29, C 3.47", "next_site_eV": 0.29, "neighbours_there_Å": "N 3.03, N 3.23, B 3.24, N 3.27, N 3.27, C 3.36", "guest_moves_Å": 4.8, "film's_largest_move_Å": 1.5, "lesser_sites_passed": 3}, {"top_eV": 1.91, "neighbours_at_the_top_Å": "H 2.42, H 2.62, N 2.83, N 2.85, N 2.87", "next_site_eV": -0.02, "neighbours_there_Å": "N 3.07, N 3.08, N 3.15, N 3.24, N 3.27, N 3.47", "guest_moves_Å": 8.1, "film's_largest_move_Å": 1.5, "lesser_sites_passed": 1}], "film's_bonds_changed_at_the_end": "none", "lasting_change_in_the_film_eV": -0.02}}, "cell 3": {"search": "222 pulls and 5 bands met 16 sites and 3 converged saddles, in 5,902 force calls, of which the last 3,592 gained little or nothing.", "barrier_eV": {"r²SCAN": 2.07, "r²SCAN+rVV10": 2.09, "PBEsol": 1.99, "HSE06": 2.02, "DD-PBE0": 1.99}, "r²SCAN": {"lowest_site": {"film's_bonds_changed": "none", "neighbours_Å": "H 2.77, N 3.11, N 3.28, N 3.30, N 3.36", "guest's_Bader_charge_e": 0.9, "cell's_moment_μB": 0, "film's_strain_energy_eV": 0.22, "atoms_within_3.6_Å_of_the_guest_xyz": "H -1.26 2.44 -0.38; N 2.54 -1.02 1.48; H -1.27 1.00 -2.81; N 1.70 0.57 -2.75; N 3.17 0.50 -0.76; N 0.49 0.17 3.32; H -0.35 -0.41 3.33; N -1.63 3.04 0.35; N 0.36 2.82 -2.13"}, "highest_top": {"distance_from_the_lowest_site_Å": 8.0, "film's_bonds_changed_since_then": {"broken": {"B–N": 1}}, "neighbours_Å": "N 2.58, N 2.63, N 2.75, H 2.79, N 2.97", "guest's_Bader_charge_e": 0.83, "cell's_moment_μB": 0, "film's_strain_energy_eV": 1.72, "atoms_within_3.6_Å_of_the_guest_xyz": "N -1.72 1.48 1.24; N -1.10 -2.30 -0.66; N 2.67 -0.51 -0.37; H 1.07 2.30 -1.16; N 1.68 2.23 -0.35; H -1.69 2.24 0.56; B 2.35 -1.55 0.68; B 0.25 -2.86 -0.78; N -2.38 -0.39 -1.74; B -1.73 -1.60 -1.83; B -2.84 0.69 0.81; C 1.29 -2.75 0.51; Si 3.08 1.27 -0.57; Si -0.89 2.39 2.48"}, "hops": [{"top_eV": 2.07, "neighbours_at_the_top_Å": "N 2.58, N 2.63, N 2.75, H 2.79, N 2.97", "next_site_eV": 0.1, "neighbours_there_Å": "H 2.95, N 2.99, N 3.20", "guest_moves_Å": 10.7, "film's_largest_move_Å": 0.7, "lesser_sites_passed": 3}], "film's_bonds_changed_at_the_end": {"broken": {"B–N": 1}}, "lasting_change_in_the_film_eV": 0.28}}}, "doubts": ["Some of these results are doubtful; see the notes after them."], "notes_on_the_results": {"doubts": ["At the lowest site in cell 1, the guest binds to or undoes a flaw of the cell's own (B with 2 bonds), which may hold some of the charge, and may be rarer in a real film.", "In cell 1 a clearly lower chain goes 9.5 Å, so the barrier depends much on the distance that is asked.", "At the lowest site in cell 2, the guest binds to or undoes a flaw of the cell's own (N with 2 bonds), which may hold some of the charge, and may be rarer in a real film."]}, "run_times": ["further relaxations at one charge, in r²SCAN at the searches' cutoff, in our DFT code, 3 runs (125 atoms): 68 to 75 s each on one H100.", "a stretch of the search for hops, in r²SCAN at the searches' cutoff, in our DFT code, 3 runs (125 atoms): 526 to 647 s each on one H100.", "single points in r²SCAN, with the search for lower states, in our DFT code, 9 runs (124 to 125 atoms): 49 to 284 s each on 8 vCPUs (AMD EPYC 9755).", "single points in r²SCAN, then r²SCAN+rVV10, then PBEsol, with the search for lower states, in our DFT code, 6 runs (125 atoms): 78 to 121 s each on 8 vCPUs (AMD EPYC 9755).", "single points in HSE06, then DD-PBE0, with the search for lower states, in our DFT code, 6 runs (125 atoms): 15 to 46 s each on one H100.", "relaxations of the film with the guest taken out, in r²SCAN at the searches' cutoff, in our DFT code, 3 runs (124 atoms): 170 to 237 s each on 4 vCPUs (AMD EPYC 9755)."]}